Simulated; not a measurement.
{"formula": "K3CaIrO6", "space_group": "R-3c", "property": "Mössbauer parameters", "of": {"nucleus": "193Ir"}, "method": {"name": "r²SCAN", "program": "dft", "known_error": "These runs use the DFT code's usual PAW data, as the ground state did."}, "notes": ["The hyperfine field rests on the calculated magnetic order, leaves out its orbital and dipolar parts, which can be as large, and isn't given as a value. It has hardly been tested at this nucleus, and may be several times off.", "Spin–orbit coupling is left out, which can move the gradients at and beside Ir. In our tests it moved some heavy elements' by next to nothing, and Bi's in Bi₂Se₃ by over half.", "The gradients are those of the magnetic state, whose order, uneven filling of the orbitals or slight distortion can give a site a gradient or an asymmetry that the structure's symmetry forbids.", "The gradient at Ir depends on how its open d shell is filled, which spin–orbit coupling, left out here, can change. In our tests on four salts of Fe with nearly degenerate d orbitals, the splittings were mostly 1.6 to 3 times too large.", "The remaining notes are on the crystal's structure and ground state.", "Without a U, r²SCAN can turn an insulating oxide or halide with moments into a metal.", "The magnetic orders were compared without spin–orbit coupling, which is strong on Ir, and can change which is lowest.", "r²SCAN can give a metal moments that are too large, or that the real one lacks, and can choose the wrong order."], "caution": "The crystal's structure or ground state is in some doubt; see the notes after the results.", "values": {"sites": {"Ir": {"isomer_shift_mm_per_s": 1.65, "quadrupole_splitting_mm_per_s": 0.68, "Vzz_1e21_V_per_m2": 4.4, "asymmetry": 0, "Vzz_axis": "along c", "contact_hyperfine_field_T": null}}}, "structure": {"cell": {"a": 10.276, "c": 11.603}, "sites": [["K", "18e", 0.3595, 0, 0.25], ["Ca", "6a", 0, 0, 0.25], ["Ir", "6b", 0, 0, 0], ["O", "36f", 0.0159, 0.1559, 0.4008]], "relaxed_in": "r²SCAN", "starting_structure": "a guess, made by putting other elements into another crystal's structure, and relaxing or resizing it with learned potentials"}, "ground_state": {"method": "r²SCAN", "program": "dft", "energy_above_hull_meV_per_atom": 26, "magnetic_order": "ferromagnetic"}, "notes_on_the_results": {"notes": ["The parameters are for atoms at rest. Velocities are for the γ ray of 73 keV. The splitting has the sign of eQVzz, for the ground level's tabulated quadrupole moment Q of +751 mb (Stone, IAEA, INDC(NDS)-0833, 2021).", "At Ir the calculation gives a contact hyperfine field of −59.8 T, counted as positive along the crystal's net spin moment.", "By Löwdin's projections in the DFT code, Ir's d orbitals hold 6.48 electrons, and dxy + dx²−y² − (dxz + dyz)/2 − dz² is +0.11, with z along the axis of Vzz. These counts move charge from anions to cations, so they compare only between sites with like neighbours, and to about 0.03 electron. A positive imbalance makes Vzz more positive, but uneven p orbitals, which aren't counted, often outweigh it.", "The isomer shift is against Ir metal, from the density at the nucleus by a straight line that is fitted to the measured shifts of 7 sites. So few sites make the known error itself unsure, and five of them are complex ions, which we calculated in salts of our own choice.", "The remaining notes are on the crystal's structure and ground state.", "The Ir ions lie on a symmetry axis and, by a rough count from the net moment, may have their d level partly filled. Uniform strains that split it led to no clearly lower state, but no run started from a Jahn–Teller distortion that alternates from ion to ion. So r²SCAN could have missed a gap that needs such a distortion, or an order of the orbitals or charges."]}, "run_times": {"this_property": ["r²SCAN single point with electric field gradients (22 atoms, 9×9×9 k-mesh, spin-polarised): 2.0 min on 16 vCPUs (Intel Xeon).", "r²SCAN single point with electric field gradients on a coarser k-mesh as a check (22 atoms, 250 k-points, spin-polarised): 3.9 min on 4 vCPUs (Intel Xeon).", "r²SCAN single point (22 atoms, 8×8×8 k-mesh, spin-polarised): 94 s on 16 vCPUs (Intel Xeon).", "Together these used 73 vCPU-minutes."]}}